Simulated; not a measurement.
{"formula": "CaIrSn5", "space_group": "P4/mmm", "property": "Mössbauer parameters", "of": {"nucleus": "119Sn"}, "method": {"name": "r²SCAN", "program": "dft", "known_error": "In our tests its isomer shifts missed 27 measured ones by 0.12 mm/s on average, and its splittings were typically a quarter off, and too large for tin(II)."}, "notes": ["The parameters are for atoms at rest. Velocities are for the γ ray of 23.87 keV. The splitting has the sign of eQVzz, for the excited level's tabulated quadrupole moment Q of −132 mb (Stone, IAEA, INDC(NDS)-0833, 2021). A site's number counts its element's sites in the structure's order.", "The isomer shift is against CaSnO₃ or SnO₂, from the density at the nucleus by a straight line that is fitted to the measured shifts of 27 sites. How well it ranks similar crystals hasn't been tested.", "Spin–orbit coupling is left out, which can move the gradients at and beside Ir and Sn. In our tests it moved some heavy elements' by next to nothing, and Bi's in Bi₂Se₃ by over half.", "The remaining notes are on the crystal's structure and ground state.", "r²SCAN puts grey tin, the reference for Sn, about 0.1 eV per atom too far below white tin, the metal (against the real difference in Mehl et al., arXiv:2010.07168). So a metal's formation energy can be about 0.1 eV too high for each Sn atom, as our fit to measured intermetallics also finds, with a wide scatter. That changes its energy above the hull only where elemental Sn is a competing phase."], "structure": {"cell": {"a": 4.669, "c": 7.821}, "sites": [["Ca", "1a", 0, 0, 0], ["Ir", "1b", 0, 0, 0.5], ["Sn", "1c", 0.5, 0.5, 0], ["Sn", "4i", 0, 0.5, 0.3045]], "relaxed_in": "r²SCAN", "starting_structure": "a calculated one from the Alexandria database"}, "values": {"sites": {"Sn1": {"isomer_shift_mm_per_s": 2.63, "quadrupole_splitting_mm_per_s": -1.16, "Vzz_1e21_V_per_m2": 14.0, "asymmetry": 0, "Vzz_axis": "along c"}, "Sn2": {"isomer_shift_mm_per_s": 2.26, "quadrupole_splitting_mm_per_s": -1.38, "Vzz_1e21_V_per_m2": 16.6, "asymmetry": 0.13, "Vzz_axis": "at right angles to c"}}, "mean_isomer_shift_mm_per_s": 2.34}, "ground_state": {"method": "r²SCAN", "program": "dft", "energy_above_hull_meV_per_atom": 107, "magnetic_order": "none"}, "notes_on_the_results": {"notes": ["By Löwdin's projections, Sn1's valence shell holds 1.58 s and 2.61 p electrons, of which the p orbital along the axis of Vzz holds 0.74 electrons, and the two across it 0.93 each on average; Sn2's valence shell holds 1.50 s and 2.55 p electrons, of which the p orbital along the axis of Vzz holds 0.74 electrons, and the two across it 0.91 each on average. These counts move charge from anions to cations, so they compare only between sites with like neighbours, and to about 0.03 electron. In our tests an imbalance of under 0.2 electron followed the gradient poorly. In a few test crystals an s electron was worth about +3.6 mm/s of shift, and a p electron −0.4."]}, "run_times": {"this_property": ["r²SCAN single point with electric field gradients (7 atoms, 2,268 k-points): 12 s on 16 vCPUs (AMD EPYC).", "r²SCAN single point with electric field gradients (7 atoms, 1,152 k-points): 22 s on 4 vCPUs (AMD EPYC).", "r²SCAN single point (7 atoms, 512 k-points): 14 s on 4 vCPUs (AMD EPYC).", "Together these used 5.6 vCPU-minutes."]}}